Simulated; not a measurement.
{"formula": "VFeRuAl", "space_group": "F-43m", "property": "lattice thermal conductivity", "of": {"temperature_K": 600}, "method": {"name": "the phonons' Boltzmann equation with three-phonon, four-phonon and isotope scattering but none by electrons, and wave-like tunnelling between branches, on forces from r²SCAN", "program": "The DFT code, phono3py 4.13 and FourPhonon 1.3, with our own scripts for the force constants", "known_error": "In our test of r²SCAN near 300 K on 44 crystals that are bonded in three dimensions, it lay typically 13% above single crystals' measured values and 50% above polycrystals', and one in ten was off by a factor of 2. None of those was a metal or a magnet, or held hydrogen."}, "notes": ["Fe and Ru are ordered here on sites with like surroundings, over which a real sample may mix them at random. The conductivity is the ordered model's. Scattering by disorder is left out, so the disordered alloy's may be several times lower, above all where it mixes unlike masses.", "The conductivity is a mean over directions, for the perfect lattice as it is at 0 K, whether or not that survives to this temperature.", "The force constants were fitted to the forces in 84 randomly displaced supercells, without the long-range forces of Born charges, which need a gap.", "In r²SCAN the crystal has no gap, or one of under 0.1 eV. Heat that electrons carry, which is most of a good metal's, is left out, and so is their scattering of phonons. In our test, InAs, InSb and black phosphorus, whose calculated gaps are under 0.1 eV, came within 13% of their measured conductivities. Cu, TiC and θ-TaN came within 15% of the lattice's part in published calculations that have that scattering, but W was 4 times as high. Al was about 2 to 3.5 times as high as published even without it. TiN, HfN, TaC and NbC, which were checked for their high values, were 4 to 9 times as high as published lattice parts.", "The strongest bonds set the cubic forces' share, which says little of a loosely held atom.", "The carriers' medians are weighted by the heat that each mode carries, and that of the free path needn't be the product of the other two. These medians follow whichever modes still carry the heat, so more scattering can raise them.", "Branches are counted from the lowest at each wavevector.", "The phonons' mesh has 3,375 wavevectors, and a listed mode's share of the heat is that of all its equivalent wavevectors together. The modes nearest Γ also stand for the longer waves that the mesh misses, so their shares, and those of the lowest frequencies, depend on the mesh.", "Tunnelling between branches is in the conductivity, and is left out of the shares of the heat and of the medians.", "The grains' walls are taken to scatter every phonon.", "The heat capacity and the diffusivity too are the vibrations' alone.", "The supercells' electrons are smeared by 0.2 eV, which weakens any anomaly that comes from the Fermi surface.", "Wavevectors q are in the reciprocal axes of the conventional cell.", "The remaining notes are on the crystal's structure and ground state.", "r²SCAN puts the magnetic metals Cr, Fe and Co too low in energy beside many of their compounds, so one that has been made can seem unstable, most of all where that element is among its competing phases."], "caution": "The crystal's structure or ground state is in some doubt; see the notes after the results.", "values": {"conductivity_W_per_m_K": 20, "isotopically_pure_conductivity_W_per_m_K": 21, "conductivity_in_100_nm_grains_W_per_m_K": 14, "frequency_below_which_heat_is_carried_in_100_nm_grains_cm-1": {"50%": 157, "90%": 286}, "percent_of_heat_by_the_lowest_three_branches_in_100_nm_grains": 70, "lattice_thermal_diffusivity_mm2_per_s": 6.2, "isochoric_heat_capacity_MJ_per_m3_K": 3.23, "heat_carriers": {"median_free_path_nm": 32, "median_speed_km_per_s": 3.8, "median_lifetime_ps": 8.4, "percent_of_heat_capacity_that_carries_half_the_heat": 2.8}, "frequency_below_which_heat_is_carried_cm-1": {"50%": 131, "90%": 275}, "percent_of_heat_by_frequency_cm-1": {"0 to 50": 13, "50 to 100": 23, "100 to 150": 21, "150 to 200": 18, "200 to 250": 9, "250 to 300": 14, "over 300": 4}, "percent_of_heat_by_branch": {"1": 23, "2": 23, "3": 32, "4": 2, "5": 1, "6": 3, "7 to 12": 17}, "modes_that_carry_the_most_heat": [{"branch": 3, "at": "q = (1/15, 1/15, 1/15)", "equivalent_wavevectors": 8, "frequency_cm-1": 48, "speed_km_per_s": 7.2, "lifetime_ps": 48, "percent_of_heat": 4.5}, {"branch": 3, "at": "q = (1/5, 1/15, 1/15)", "equivalent_wavevectors": 24, "frequency_cm-1": 92, "speed_km_per_s": 6.8, "lifetime_ps": 16, "percent_of_heat": 3.0}, {"branch": 3, "at": "q = (2/15, 2/15, 0)", "equivalent_wavevectors": 12, "frequency_cm-1": 79, "speed_km_per_s": 7.0, "lifetime_ps": 18, "percent_of_heat": 1.9}, {"branch": 1, "at": "q = (1/15, 1/15, 1/15)", "equivalent_wavevectors": 8, "frequency_cm-1": 29, "speed_km_per_s": 4.3, "lifetime_ps": 52, "percent_of_heat": 1.8}, {"branch": 2, "at": "q = (1/15, 1/15, 1/15)", "equivalent_wavevectors": 8, "frequency_cm-1": 29, "speed_km_per_s": 4.3, "lifetime_ps": 52, "percent_of_heat": 1.8}, {"branch": 3, "at": "q = (4/15, 2/15, 0)", "equivalent_wavevectors": 24, "frequency_cm-1": 121, "speed_km_per_s": 6.4, "lifetime_ps": 11, "percent_of_heat": 1.6}, {"branch": 3, "at": "q = (2/15, 0, 0)", "equivalent_wavevectors": 6, "frequency_cm-1": 57, "speed_km_per_s": 7.2, "lifetime_ps": 24, "percent_of_heat": 1.6}, {"branch": 3, "at": "q = (2/5, 4/15, 2/15)", "equivalent_wavevectors": 48, "frequency_cm-1": 185, "speed_km_per_s": 4.5, "lifetime_ps": 11, "percent_of_heat": 1.6}], "heat_capacity_weighted_anharmonic_linewidth_percent_of_frequency": 0.63, "cubic_forces_at_classical_thermal_displacements_percent_of_harmonic": 13, "four_phonon_percent_of_heat_carrying_phonons_scattering": 8, "tunnelling_percent_of_conductivity": 1}, "structure": {"cell": {"a": 5.827}, "sites": [["V", "4a", 0, 0, 0], ["Fe", "4c", 0.25, 0.25, 0.25], ["Ru", "4d", 0.75, 0.75, 0.75], ["Al", "4b", 0.5, 0.5, 0.5]], "relaxed_in": "r²SCAN", "starting_structure": "a calculated one from the Open Quantum Materials Database"}, "ground_state": {"method": "r²SCAN", "program": "dft", "energy_above_hull_meV_per_atom": 30, "magnetic_order": "none"}, "notes_on_the_results": {"notes": ["The conductivity would be 10% higher without four-phonon scattering, and 4% lower in the relaxation-time approximation.", "Our own correction for the longest sound waves, which phono3py's mesh samples poorly, gives 7% of the conductivity.", "By the fitted force constants, the lowest optical mode at Γ is 234 cm⁻¹, with 74% of its kinetic energy on V and 17% on Fe; and the lowest mode of the waves that double the cell, at L, is 167 cm⁻¹, moving the atoms mostly across the wavevector, with 69% of its kinetic energy on Ru and 23% on V. A mode can be low because its atoms are heavy, so these shares needn't show which atom is held most loosely.", "A separate calculation of its harmonic spectrum, by frozen waves, found no imaginary mode at its own wavevectors.", "The remaining notes are on the crystal's structure and ground state.", "The ground state's bands, in r²SCAN, touch or overlap only slightly, and that functional can close a real gap."]}, "run_times": {"this_property": ["Drawing of randomly displaced supercells: 1 s on 4 vCPUs (Intel Xeon).", "r²SCAN single point, 82 runs: from 11 s (20 atoms, 72 k-points) to 80 s (32 atoms, 120 k-points) on 16 vCPUs, summing to 26 min.", "r²SCAN single point, 6 runs (16 atoms, 96 k-points): 30 to 34 s each on 4 vCPUs (AMD EPYC), summing to 3.2 min.", "phono3py and FourPhonon, phonon Boltzmann transport with three-phonon scattering and randomly sampled four-phonon processes, after a fit of force constants to given forces (4 atoms, 3,375 three-phonon q-points): 1.7 min on 16 vCPUs (Intel Xeon).", "Together these used 7.7 vCPU-hours."]}}